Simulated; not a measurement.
{"formula": "Hf3N4", "space_group": "C2/m", "property": "self-trapping of a carrier as a small polaron", "of": {"carrier": "electron"}, "method": {"name": "r²SCAN supercell at one k-point, searched from several distortions in PBEsol, with the carrier's self-interaction avoided by taking its energy from an orbital of the distorted, neutral cell and its forces from a run with a twentieth of it", "program": "VASP 6.6.1, with our DFT code for the permittivities", "known_error": "In 34 cases in oxides and halides, of which only three were free holes, it agreed with measurement on whether a carrier traps itself."}, "notes": ["A starting distortion around a single atom was calculated for Hf, and for no other element.", "The values leave out spin–orbit coupling.", "The remaining notes are on the crystal's structure and ground state.", "The gap in r²SCAN is typically 20 to 30% too narrow, by our tests."], "values": {"trapping_energy_eV": 0.0}, "structure": {"cell": {"a": 10.579, "b": 3.201, "c": 5.631, "beta": 105.48}, "sites": [["Hf", "2a", 0, 0, 0], ["Hf", "4i", 0.2272, 0, 0.7262], ["N", "4i", 0.1547, 0, 0.3401], ["N", "4i", 0.3799, 0, 0.1098]], "relaxed_in": "r²SCAN", "starting_structure": "a calculated one from the Open Quantum Materials Database"}, "ground_state": {"method": "r²SCAN", "program": "our DFT code", "energy_above_hull_meV_per_atom": 0, "magnetic_order": "none"}, "notes_on_the_results": {"notes": ["The supercell has 63 atoms, and its images lie 9.6 Å apart. In that cell, at one mean-value k-point, away from Γ, VASP relaxed three starting distortions with PBEsol, in which none bound the electron, and then the likeliest of them with r²SCAN. In r²SCAN, at that k-point, the undistorted cell's lowest empty orbital is 77% on Hf and 23% on N, counting only what lies within spheres about the atoms, which would miss much of it if it is s-like.", "No self-trapped electron was found. From the likeliest starting structure it spread too far to count as localised in both functionals, even when the forces that it exerts on the atoms were artificially increased. So the trapping energy is given as 0. A large polaron, wider than the cell, isn't ruled out."]}, "run_times": {"this_property": ["Our DFT code, r²SCAN single point (7 atoms, 108 k-points): 7 s on 4 vCPUs (Intel Xeon).", "Our DFT code, r²SCAN DFPT Γ-point phonons, permittivity and Born charges with their ground state (7 atoms, 240 k-points, further k-points of its own for the field's response): 59 s on 16 vCPUs (AMD EPYC)."]}}